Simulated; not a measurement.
{"property": "core-level binding energies and their shifts (XPS)", "surface": "bare Mo(110)", "species": "HfCp2Me2 (bis(cyclopentadienyl)dimethylhafnium), after a reaction on the surface. It is split into C11H13Hf (bonded to the surface's Mo) and CH3 (bonded to the surface's Mo). Within the adsorbate 1 Hf–C and 1 C–H bonds opened and 1 Hf–H bond formed.", "structure_from": "r²SCAN+rVV10 in our DFT code relaxed it, after a search with a learned potential. That search was for the whole adsorbate and met this product on the way, so other products may lie lower, and the barrier to it wasn't calculated. In that functional it lies at -3.74 eV from the clean slab and the free adsorbate.", "series": ["Core levels of the products of the adsorption of compounds of Hf on bare Mo(110), changing the ligands", "Core levels of the products of the adsorption of HfCp2Me2 on the close-packed faces of bare metals, changing the metal", "Core levels of the products of the adsorption of HfCp2Me2 on the metals, nitrides and oxides that meet in selective deposition, changing the surface"], "slab": "The slab was cut from the bulk crystal, with 4 atomic layers. The lowest 2 are held at the bulk's places. Here its cell has 64 Mo, Hf, 12 C and 16 H in all, on 1.12 nm², which makes 0.89 of the added species per nm².", "definition": "A binding energy is the energy that takes one electron out of that atom's core shell, with the other electrons relaxed and the nuclei held, as in the main line of an X-ray photoelectron spectrum (XPS). It counts from the Fermi level. For a shift from a gas, the clean face's work function is added. A shift is this line less the other, so that a positive one is a higher binding energy. Its initial-state part is the change in the depth of the shell's Kohn–Sham level without a hole, and its final-state part is the rest, which is negative where the hole is better screened. Satellites, multiplets and vibrations are left out.", "method": "Plane-wave PAW DFT in VASP 6.6.1, in r²SCAN, RPBE and PBEsol, all on that one structure, with a cutoff of 450 eV, real-space projectors, Gaussian smearing of 0.15 eV, a Γ-centred 3×3 mesh, and the Coulomb kernel cut off across the vacuum. The PAW files are Mo_sv, Hf_sv_GW, C and H. Each energy is the difference of two self-consistent total energies, with and without the hole (ΔSCF). The hole is spherical and has no spin, and the rest of the core is frozen. The runs have no spin. The electron goes to the Fermi level. Our own classical correction, for a charge and its mirror image with the calculated dipole, takes out the repulsion of the hole's periodic images. Charges are Bader's, from critic2, and count the hole's own. They're only a rough guide to a shift, since a hole makes its atom's basin swell, and the border between two atoms of one element moves easily. So a species' gain of Bader electrons overstates what the hole draws from the slab, most of all where its atom is bonded to the surface. A bond here is a distance within about 0.4 Å of the sum of two covalent radii.", "scale": "The calculation gives only differences, so each functional is made to match one measured line of each element, which no shift depends on: Hf 4f7/2 at 14.2 eV from the Fermi level in hafnium (as given by the X-Ray Data Booklet); C 1s at 290.84 eV in CH4 gas (as given by Wang and Chong, 2025); Mo 3d5/2 at 227.9 eV from the Fermi level in molybdenum (as given by the X-Ray Data Booklet).", "known_errors": "Our lab check was on faces of metals, clean and with atoms or small molecules. r²SCAN missed 19 measured shifts of the substrate's own top atoms by 0.07 eV on average, or 20% of their mean size (RPBE by 0.06 eV and PBEsol by 0.06 eV), and by 0.1 at most, and had the right sign in 15 of the 15 of 0.2 eV or more. It missed 34 binding energies by 0.20 eV on average, or 0.05% (RPBE by 0.26 eV and PBEsol by 0.27 eV), and by 0.7 at most. In a change of those from one species or surface to another it missed by 0.29 eV, or 23% of the changes' mean size. That met our own marks. It had no case like this one, with such a species on this sort of substrate, so these values' errors may be larger. A transition metal's own line in a compound is less sure: r²SCAN missed 6 measured shifts of Ti, Cr, Fe and Co between gases by 0.45 eV on average, or 18% (HSE06 by 0.30 eV). The scale of Hf is set in a metallic crystal, and carries over to other materials less well. On such scales r²SCAN's binding energies of gases were off from measurements by -0.1 to +0.1 eV for Sn, -1.2 to -0.3 eV for Ti, -1.1 to -0.3 eV for Cr, +0.3 to +0.4 eV for Fe and +0.2 to +0.9 eV for Co (at most 0.3%), and no other element was tested. A distance between such a line and another element's has that error too, and shifts between like compounds should be surer. On the molecules by which we chose the PAW files, r²SCAN's shifts differed on average from those of all-electron PySCF, whose whole core relaxes, by 0.04 eV for Hf (2%; 3 molecules; 0.25 eV in the final-state part alone), 0.05 eV for C (1%; 10 molecules; 0.03 eV in the final-state part alone) and 0.17 eV for Mo (3%; 4 molecules; 0.04 eV in the final-state part alone). In tests on Al, Cu or Ru, a line moved by 0.02 eV on average and 0.07 at most with the holes twice as far apart, at the same coverage (6 holes, in PBEsol); by 0.01 eV on average and 0.02 at most with a finer k-mesh (6 holes, in PBEsol); by 0.04 eV on average and 0.14 at most with a cutoff of 600 eV and exact projectors (6 holes, in r²SCAN). At the top of a tall species the holes' distance moved one by 0.11 eV. No thicker slab of a metal was tested. No shift of a surface species from a free molecule was checked against measurements, and such a one also has the error of the face's vacuum level. The lines are for this coverage, and include the field of the species in the other cells. In three PBEsol tests outside metals, a quarter of the coverage moved a line by 0.14 to 0.37 eV, or 14 to 27% of the species' change to the vacuum level. A line also depends on its structure: bonds 0.02 Å shorter moved one molecule's Hf 4f by 0.22 eV.", "substrate": {"about": "Its own lines are of a hole in a supercell of 64 atoms of the bulk crystal, at the slab's calculated lattice. The scales' crystals have lattices of their own, so even a pure metal's line can differ a little from the one that sets its scale.", "binding_energy_eV": {"Mo 3d5/2": {"r²SCAN": 227.9, "RPBE": 227.9, "PBEsol": 227.9}}, "clean_face's_work_function_eV": {"r²SCAN": 4.63, "RPBE": 4.45, "PBEsol": 4.74}, "work_function_with_the_species_in_r²SCAN_eV": 3.13}, "lines": [{"line": "Hf 4f7/2", "atom": "Hf1", "which_is": "Hf in C11H13Hf, bonded to H and 11 C, and to 3 Mo of the surface", "atoms_like_it_with_itself": 1, "bond_lengths_ang": {"H": [2.16], "C": "2.30 to 2.56", "surface Mo": [3.0, 3.15, 3.4]}, "height_over_the_clean_face's_outermost_heavy_atom_ang": 2.8, "binding_energy_eV": {"r²SCAN": 15.45, "RPBE": 15.33, "PBEsol": 15.25}, "shifts": [{"from": "free HfCp2Me2's Hf bonded to 12 C", "eV": {"r²SCAN": -0.87, "RPBE": -1.01, "PBEsol": -0.8}, "initial-state_part_in_r²SCAN_eV": 1.64, "final-state_part_in_r²SCAN_eV": -2.51}], "in_r²SCAN": {"bader_charge_without_and_with_the_hole_e": [1.92, 1.58], "species'_gain_of_bader_electrons_with_the_hole": 1.0, "correction_for_the_hole's_images_already_included_eV": 0.0}}, {"line": "C 1s", "atom": "C2", "which_is": "C in CH3, bonded to 3 H, and to 3 Mo of the surface", "atoms_like_it_with_itself": 1, "bond_lengths_ang": {"H": [1.11, 1.12, 1.12], "surface Mo": [2.29, 2.43, 2.46]}, "height_over_the_clean_face's_outermost_heavy_atom_ang": 1.8, "binding_energy_eV": {"r²SCAN": 284.29, "RPBE": 284.34, "PBEsol": 284.39}, "shifts": [{"from": "free HfCp2Me2's C bonded to 3 H and Hf", "eV": {"r²SCAN": 0.5, "RPBE": 0.37, "PBEsol": 0.57}, "initial-state_part_in_r²SCAN_eV": 3.16, "final-state_part_in_r²SCAN_eV": -2.66}], "in_r²SCAN": {"bader_charge_without_and_with_the_hole_e": [-0.51, -1.26], "species'_gain_of_bader_electrons_with_the_hole": 0.64, "correction_for_the_hole's_images_already_included_eV": 0.0}}, {"line": "C 1s", "atom": "C3", "which_is": "C in C11H13Hf, bonded to 2 C and Hf, and to 2 Mo of the surface", "atoms_like_it_with_itself": 1, "bond_lengths_ang": {"C": [1.44, 1.45], "Hf": [2.5], "surface Mo": [2.29, 2.34]}, "height_over_the_clean_face's_outermost_heavy_atom_ang": 2.0, "binding_energy_eV": {"r²SCAN": 284.12, "RPBE": 284.17, "PBEsol": 284.32}, "shifts": [{"from": "free HfCp2Me2's C bonded to H, 2 C and Hf", "eV": {"r²SCAN": -1.39, "RPBE": -1.44, "PBEsol": -1.17}, "initial-state_part_in_r²SCAN_eV": 1.23, "final-state_part_in_r²SCAN_eV": -2.62}], "in_r²SCAN": {"bader_charge_without_and_with_the_hole_e": [-0.47, -1.26], "species'_gain_of_bader_electrons_with_the_hole": 0.78, "correction_for_the_hole's_images_already_included_eV": -0.01}}, {"line": "C 1s", "atom": "C4", "which_is": "C in C11H13Hf, bonded to 3 H and Hf, and to Mo of the surface", "atoms_like_it_with_itself": 1, "bond_lengths_ang": {"H": [1.09, 1.1, 1.17], "Hf": [2.3], "surface Mo": [2.5]}, "height_over_the_clean_face's_outermost_heavy_atom_ang": 2.5, "binding_energy_eV": {"r²SCAN": 283.45, "RPBE": 283.48, "PBEsol": 283.54}, "shifts": [{"from": "free HfCp2Me2's C bonded to 3 H and Hf", "eV": {"r²SCAN": -0.34, "RPBE": -0.48, "PBEsol": -0.28}, "initial-state_part_in_r²SCAN_eV": 2.34, "final-state_part_in_r²SCAN_eV": -2.68}], "in_r²SCAN": {"bader_charge_without_and_with_the_hole_e": [-0.6, -1.26], "species'_gain_of_bader_electrons_with_the_hole": 0.66, "correction_for_the_hole's_images_already_included_eV": -0.01}}, {"line": "C 1s", "atom": "C5", "which_is": "C in C11H13Hf, bonded to H, 2 C and Hf", "atoms_like_it_with_itself": 9, "bond_lengths_ang": {"H": [1.09], "C": [1.41, 1.42], "Hf": [2.54]}, "height_over_the_clean_face's_outermost_heavy_atom_ang": 3.2, "binding_energy_eV": {"r²SCAN": 284.78, "RPBE": 284.72, "PBEsol": 284.78}, "shifts": [{"from": "free HfCp2Me2's C bonded to H, 2 C and Hf", "eV": {"r²SCAN": -0.73, "RPBE": -0.89, "PBEsol": -0.71}, "initial-state_part_in_r²SCAN_eV": 1.49, "final-state_part_in_r²SCAN_eV": -2.22}], "in_r²SCAN": {"bader_charge_without_and_with_the_hole_e": [-0.25, -1.3], "species'_gain_of_bader_electrons_with_the_hole": 0.73, "range_of_the_like_atoms'_initial-state_shifts_from_this_one_eV": [-0.14, 0.09], "correction_for_the_hole's_images_already_included_eV": -0.02}}, {"line": "Mo 3d5/2", "atom": "Mo6", "which_is": "surface Mo bonded to H and 10 Mo, and to C and Hf of the species", "atoms_like_it_with_itself": 2, "bond_lengths_ang": {"H": [2.01], "Mo": "2.71 to 3.18", "species C": [2.5], "species Hf": [3.15]}, "height_over_the_clean_face's_outermost_heavy_atom_ang": 0.1, "binding_energy_eV": {"r²SCAN": 227.72, "RPBE": 227.71, "PBEsol": 227.72}, "shifts": [{"from": "the substrate's own line", "eV": {"r²SCAN": -0.18, "RPBE": -0.19, "PBEsol": -0.18}, "initial-state_part_in_r²SCAN_eV": -0.03, "final-state_part_in_r²SCAN_eV": -0.15}], "in_r²SCAN": {"bader_charge_without_and_with_the_hole_e": [0.1, -0.35], "correction_for_the_hole's_images_already_included_eV": 0.0}}, {"line": "Mo 3d5/2", "atom": "Mo7", "which_is": "surface Mo bonded to H and 10 Mo, and to Hf of the species", "atoms_like_it_with_itself": 1, "bond_lengths_ang": {"H": [1.98], "Mo": "2.66 to 3.18", "species Hf": [3.4]}, "height_over_the_clean_face's_outermost_heavy_atom_ang": 0.1, "binding_energy_eV": {"r²SCAN": 227.82, "RPBE": 227.8, "PBEsol": 227.8}, "shifts": [{"from": "the substrate's own line", "eV": {"r²SCAN": -0.08, "RPBE": -0.1, "PBEsol": -0.09}, "initial-state_part_in_r²SCAN_eV": 0.04, "final-state_part_in_r²SCAN_eV": -0.12}], "in_r²SCAN": {"bader_charge_without_and_with_the_hole_e": [0.1, -0.34], "correction_for_the_hole's_images_already_included_eV": 0.0}}, {"line": "Mo 3d5/2", "atom": "Mo8", "which_is": "surface Mo bonded to 10 Mo, and to C of the species", "atoms_like_it_with_itself": 4, "bond_lengths_ang": {"Mo": "2.65 to 3.14", "species C": [2.43]}, "height_over_the_clean_face's_outermost_heavy_atom_ang": 0.0, "binding_energy_eV": {"r²SCAN": 227.74, "RPBE": 227.72, "PBEsol": 227.73}, "shifts": [{"from": "the substrate's own line", "eV": {"r²SCAN": -0.16, "RPBE": -0.17, "PBEsol": -0.17}, "initial-state_part_in_r²SCAN_eV": -0.01, "final-state_part_in_r²SCAN_eV": -0.15}], "in_r²SCAN": {"bader_charge_without_and_with_the_hole_e": [0.12, -0.31], "range_of_the_like_atoms'_initial-state_shifts_from_this_one_eV": [-0.08, 0.02], "correction_for_the_hole's_images_already_included_eV": 0.0}}], "agreement_of_the_functionals": {"shifts_whose_sign_they_agree_on": 7, "shifts_whose_sign_they_disagree_on": 0, "other_shifts_within_0.1_eV_of_zero_in_one_or_more": 1, "their_mean_span": "0.14 eV, or 25% of the shifts' mean size"}, "clean_face's_top_atoms'_binding_energies_in_r²SCAN_eV": ["Mo bonded to 10 Mo, 0.0 Å deep: 227.71", "Mo bonded to 14 Mo, 2.1 Å deep: 228.03"], "structure": {"about": "In Å, with z along the outward normal. The atoms with lines are numbered, and the rest of the species and the slab's nearest atoms follow.", "cell_ang": [[10.891, 0.0, 0.0], [-3.63, 10.268, 0.0], [0.0, 0.0, 23.0]], "atoms": ["Hf1 0.00 0.00 0.00", "C2 -2.46 -4.38 -1.01", "C3 2.26 -0.69 -0.81", "C4 -0.06 2.28 -0.25", "C5 -2.33 -0.93 0.38", "Mo6 0.01 1.66 -2.68", "Mo7 -1.83 -0.93 -2.72", "Mo8 -2.70 -6.08 -2.73", "C -1.46 -1.50 1.35", "C -1.06 -0.46 2.22", "C -1.64 0.75 1.77", "C -2.43 0.45 0.64", "H -1.18 -2.54 1.42", "H -0.42 -0.57 3.09", "H -1.51 1.72 2.23", "H -3.03 1.16 0.07", "H -2.87 -1.47 -0.39", "C 2.15 0.34 1.29", "C 1.81 -1.03 1.46", "C 1.89 -1.65 0.20", "C 2.43 0.54 -0.07", "H 2.21 1.08 2.07", "H 1.56 -1.51 2.39", "H 1.69 -2.70 0.01", "H -0.44 -1.54 -1.44", "H 2.74 1.51 -0.47", "H -1.01 2.71 0.06", "H 0.26 2.95 -1.16", "H 0.72 2.67 0.42", "H -2.51 -5.43 -0.63", "H -1.47 -4.01 -0.65", "H -3.22 -3.84 -0.41", "Mo 0.91 -0.94 -2.70", "Mo -0.92 -3.59 -2.76", "Mo 3.57 -1.00 -2.67", "Mo -3.68 -3.50 -2.74", "Mo 2.74 1.63 -2.81", "Mo -0.95 4.20 -2.76", "Mo -5.46 -6.05 -2.81", "Mo -1.83 -4.81 -4.90", "Mo -0.93 0.30 -4.90", "Mo -2.74 -2.25 -4.89", "Mo 0.89 2.90 -4.92", "Mo -2.75 1.62 -2.78", "Mo -3.64 -7.38 -4.92", "Mo -1.81 -8.65 -2.78", "Mo 0.04 -6.15 -2.78", "Mo -4.57 -0.96 -2.79", "Mo -1.84 6.68 -2.81", "Mo -0.93 -7.38 -4.91", "Mo -3.64 0.32 -4.91", "Mo -4.55 -4.82 -4.89", "Mo -1.82 2.88 -4.90", "Mo -0.02 -2.25 -4.93", "Mo 1.80 0.33 -4.90"]}, "run_times": ["the ground state of a slab in VASP, in PBEsol and then RPBE and then r²SCAN (93 atoms): 2,847 s on 16 vCPUs (AMD EPYC).", "a core hole of a slab in VASP, in PBEsol and then RPBE and then r²SCAN, 8 runs (93 atoms): 2,285 to 5,088 s each on 16 vCPUs (AMD EPYC)."]}